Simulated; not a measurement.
{"title": "A matched pair for the selective deposition of Mo: MoCl₅, with BuSH as the inhibitor, on nitrided Si and on SiO₂", "precursor": "MoCl₅ [molybdenum pentachloride]", "inhibitor": "BuSH [butanethiol]", "series": ["Selective deposition: MoCl₅ [molybdenum pentachloride], after BuSH [butanethiol], on two surfaces. The first is each member in turn, and the second is amorphous SiO₂ with 4.1 OH per nm²"], "method": "Plane-wave PAW DFT, on periodic slabs. Learned potentials quenched any glass and proposed the poses and paths, and r²SCAN+rVV10 refined the lowest, so it gives the structures, bond lengths and charges. The other functionals' energies are single points on those structures, with hybrids only where the slab has a gap. A lower pose or path may exist, and only a few sorts of first reaction were searched. On a layer those were up to three sorts at what is left of the surface, and one attack on the inhibitor.", "known_errors": "Such calculations failed our test of whether they predict a measured selectivity. A kinetic rule, which we fixed beforehand, turned their energies into a call of growth on one surface, on the other, or with no selectivity. It was right for 22 of 50 published cases (44%), where always saying “no selectivity” is right for 25. Of the 25 selective cases it got 6 and had 3 backwards, and it called 9 of the other 25 selective. Where all the functionals agreed it was right for 19 of 38. On 24 further cases it got 11, as does that same guess. This tests the slabs, the energies and that rule together, and says nothing of any one energy's accuracy. The simpler comparisons of rates that are given here weren't tested themselves, and neither they nor the methods' agreement should be read as a forecast of whether or where a film grows. Each surface is one small, ideal patch, which is taken to stay as it is. A rate is that of the most reactive site that was found, however scarce, so a face with few such sites can seem as reactive as one with many. Steps, grain boundaries, dirt, later reactions, the precursor's decomposition in the gas and the growth of nuclei are left out, so a ratio of first steps' rates isn't a film's selectivity. This method's transition states missed our check against measurements: r²SCAN+rVV10 put 18 of 19, mostly of small molecules on silicon and metals, lower against the gas than experiments do, and was off by 0.38 eV on average (76% of their mean size, or 3.7 decades in a rate at 250 °C), and rev-vdW-DF2 by 0.30 eV (59%). A second check judged r²SCAN+rVV10's mean errors by pass marks that we fixed beforehand. Its measurements are mostly of small molecules, and its desorptions mostly of weakly bound ones, near 200 K. The 55 free-energy barriers to desorption from metals were 22% off, mostly too high, which passes, but is no better than guessing one value for all (rev-vdW-DF2 was 30% off, mostly too low, and misses). Without Au and Ag r²SCAN+rVV10's error is 32%, which would miss. The 31 on bare oxides and graphite were 18% off, which passes (rev-vdW-DF2 was 29% off, and misses). The 20 prefactors of desorption were 1.5 decades off, mostly too high, which only just passes, but is no better than guessing one value for all. The 16 free-energy barriers to a first reaction on metals were 26% off, mostly too low, which misses (rev-vdW-DF2 was 26% off, mostly too low, and misses). The 14 free-energy barriers to a layer's decomposition on metals were 51% off, mostly too high, which misses, and is no better than guessing one value for all (rev-vdW-DF2 was 50% off, and misses). The worst was four times too high, in a perfect layer that left its fragments no free site, and 3 more layers gave no value. The 10 chances that a precursor reacts at a collision were 4.2 decades off, too high in 8, which misses, and is no better than guessing one value for all (rev-vdW-DF2 was 4.0 decades off, too high in 8, and misses). About half of those references are our estimates from the dose that saturates a face, whereas the calculation is for its best site. The 12 chances that H₂ or CH₄ reacts at a collision with a metal were 1.6 decades off, too high in 12, which passes (rev-vdW-DF2 was 1.0 decades off, too high in 10, and passes). The 43 full layers' densities were 27% off, which misses. On metals the outcome was right for 42 of 43 molecules that react on heating, and 18 of 27 that leave whole, which misses. Another 5 of its slowest cases hadn't ended. No rate was checked for a precursor of Mo, Ru or Hf, on a native oxide, or for any precursor on a layer. The SiO₂ slab isn't in its lowest form. The values here count from the slab as it was prepared, unless they say otherwise.", "definitions": "Energies are electronic ones, in eV, with no zero-point term. A binding energy, a top and a reaction energy count from the surface and the molecule apart, and are negative where they lie lower. A reaction's top is its highest saddle, or what stands in for one, and its products may lie higher still. Its barrier is that top above the whole molecule's bound state, as it's given. No barrier was searched between that state and the gas or a path's start, so the desorption barrier is taken as the binding's size. A reaction's values are those of the site where its path was followed, and its product may lie lower at another. A table of the fastest reaction's rates takes each method's own fastest at each temperature. But on a layer each reaction's way in from the gas was followed too, and gives the top where it's the harder step. A layer's loss counts from the intact layer, with any co-reactant apart. It's that of one of the better-held molecules, so a weaker one may go sooner, and the last ones later. A method that has no value for it is given r²SCAN+rVV10's in the fates. Those and the uptakes are a freshly dosed layer's, before any co-reactant. A star marks what is bound to the surface, and ·H a molecule or ligand that has taken up a hydrogen.", "rates": {"about": "Rates are by transition-state theory, from each named method's energies on r²SCAN+rVV10's structures, with a value for each temperature. The spread is the range of the methods' logarithms. rev-vdW-DF2 and optB88-vdW are close kin, so their agreement shows little. Gases are ideal, with their translation, rigid rotation, symmetry number and spin. Calculated vibrations are r²SCAN+rVV10's harmonic ones, of the whole molecule and of the surface's light atoms that it engages. A small imaginary one counts as real, and any under 50 cm⁻¹ is raised to that. Vibrations from the clean face are r²SCAN+rVV10's harmonic ones for the same sort of state without the inhibitor, so they leave out any entropy that crowding takes. Estimated vibrations come from a rule of ours, which turns a gas's rigid motions into soft vibrations and is fitted to calculated ones, so their prefactors are only typical ones. On 919 calculated states, most of them outside that fit, it misses the free energy's thermal part by 12% on average (about 13-fold in a rate at 280 °C), and by far more with bulky ligands, so it's shifted to match a like calculated state where there is one. Every site is taken to cover 0.2 nm², to match the calculated one, to ignore its neighbours and to trap each molecule that strikes it while it's empty. Desorption follows from that by detailed balance. “At once” marks a constant over kT/h, about 10¹³ s⁻¹, where this theory fails and no spread is given. A reaction's rate is how fast an unreacted site is converted for good, if that were its only reaction. A product can fall back until its by-product leaves, or until a further step uses it up, which is assumed to take a second. Only the time that a site spends unreacted is counted, so a rate can exceed that step's. A layer's group that leaves as a molecule counts as lost only once it's in the gas. The rate includes the wait for a molecule, so it can't exceed the collisions, and methods that all reach that limit may still differ on the barrier. Tunnelling, other conformers and a weakly bound molecule's free gliding are left out, so the spread isn't the whole error. These are single steps on an ideal face, and not rates of growth.", "celsius": [250, 400, 550], "pressures_Pa": {"inhibitor": 100}}, "surfaces": {"nitrided Si": {"is": "Si(100)-(2×1), with one NH₂ and one H on each dimer, and every NH₂ on the same side of the row", "slab's_band_edges_from_the_vacuum_eV": {"r²SCAN+rVV10": {"highest_filled": -4.52, "lowest_empty": -3.01}, "HSE06-D3(BJ)": {"highest_filled": -4.82, "lowest_empty": -2.85}}}, "SiO₂": {"is": "amorphous SiO₂ with 4.1 OH per nm²", "note": "This is one patch of 1.5 nm² of one glass, whose sites differ from each other and from other patches'. It has strained small rings, and hollows about 5 Å deep.", "slab's_band_edges_from_the_vacuum_eV": {"r²SCAN+rVV10": {"highest_filled": -8.15, "lowest_empty": -1.93}, "HSE06-D3(BJ)": {"highest_filled": -9.09, "lowest_empty": -1.75}}}}, "precursor_on_the_clean_surfaces": {"nitrided Si": {"cell": "1.18 nm², 88 atoms before the gas, 2×2 k-points and 510 eV", "doubts": ["Some of these results are doubtful; see the notes after them."], "whole_molecule": "No adsorbed state in which it stays whole is given.", "fastest_reaction_by_r²SCAN+rVV10_at_400_C": {"equation": "N–H* + MoCl₅ → N–MoCl₄* + HCl", "doubts": ["Some of these results are doubtful; see the notes after them."], "sort": "exchange of its Cl with the face's N–H", "lengths_at_its_top_Å": {"N–H, parting": 1.36, "Mo–Cl, parting": 2.32, "Mo–N, forming": 2.12}, "reaction_energy_with_the_by_product_in_the_gas_eV": {"r²SCAN+rVV10": -0.58, "rev-vdW-DF2": -0.53, "optB88-vdW": -0.65, "HSE06-D3(BJ)": -0.65, "spread": "0.12 eV (21%)"}, "desorption_barrier_of_the_by_product_eV": {"r²SCAN+rVV10": 1.05, "rev-vdW-DF2": 0.7, "optB88-vdW": 0.77, "HSE06-D3(BJ)": 1.54, "spread": "0.84 eV (80%)"}, "vibrations": "calculated", "notes_on_the_results": {"doubts": ["A stretch of its way has no located saddle, and a higher one may lie there.", "One of its bonds parts where no saddle was located, so its saddle is that of another stage.", "Bonds other than its own changed too, and the energies include that.", "At its path's end the HCl has given its proton to another atom, so its desorption energy includes its forming again."]}}, "other_reactions": [{"equation": "Si–H* + MoCl₅ → Si–Cl* + MoHCl₄", "r²SCAN+rVV10": {"reaction_energy_with_the_by_product_in_the_gas_eV": -0.28}}, {"equation": "MoCl₅ → MoCl₅*, with new covalent bonds", "r²SCAN+rVV10": {"reaction_energy_eV": -1.59}, "notes_on_the_results": {"doubts": ["At 400 °C its product mostly falls back."]}}], "notes_on_the_results": {"doubts": ["No bound state is given, since the lowest pose that seemed whole has one or more of its halogens bonded to the face, and so has reacted."]}}, "SiO₂": {"cell": "1.45 nm², 101 atoms before the gas, 1×1 k-points and 540 eV", "whole_molecule": {"held_by": "1 bond between its Mo and the face's O and 1 hydrogen bond between its Cl and the face's H", "shortest_distances_Å": {"its Mo to the face's O": 2.28, "its Cl to the face's H": 2.11}, "bader_charge_of_the_bound_molecule_e": -0.04, "binding_energy_eV": {"r²SCAN+rVV10": -1.08, "rev-vdW-DF2": -0.9, "optB88-vdW": -1.18, "HSE06-D3(BJ)": -1.15, "spread": "0.28 eV (26%)"}, "vibrations": "calculated", "desorption": {"log10_prefactor_per_second_at_400_C": 17.6, "log10_rate_constant_per_second": {"r²SCAN+rVV10": [8.3, 10.4, 11.7], "rev-vdW-DF2": [11.7, 12.8], "optB88-vdW": [7.4, 9.7, 11.1], "HSE06-D3(BJ)": [7.6, 9.9, 11.3]}}}, "fastest_reaction_by_r²SCAN+rVV10_at_400_C": {"equation": "O–H* + MoCl₅ → O–MoCl₄* + HCl", "doubts": ["Some of these results are doubtful; see the notes after them."], "sort": "exchange of its Cl with the face's O–H", "lengths_at_its_top_Å": {"O–H, parting": 1.83, "H–Cl, forming": 1.31, "Mo–O, forming": 1.96}, "reaction_energy_with_the_by_product_in_the_gas_eV": {"r²SCAN+rVV10": -0.2, "rev-vdW-DF2": -0.15, "optB88-vdW": -0.4, "HSE06-D3(BJ)": -0.35, "spread": "0.25 eV (125%)"}, "the_same_with_the_product_settled_to_a_lower_form_which_the_rates_do_not_use_eV": {"r²SCAN+rVV10": -0.67, "rev-vdW-DF2": -0.5, "optB88-vdW": -0.65, "HSE06-D3(BJ)": -0.72, "spread": "0.22 eV (33%)"}, "desorption_barrier_of_the_by_product_eV": {"r²SCAN+rVV10": 0.34, "rev-vdW-DF2": 0.31, "optB88-vdW": 0.4, "HSE06-D3(BJ)": 0.37, "spread": "0.09 eV (26%)"}, "vibrations": "calculated", "log10_prefactor_per_second_at_400_C": 13.3, "notes_on_the_results": {"doubts": ["Another proposed path, which might be lower, came to nothing in DFT."]}}, "other_reactions": [{"equation": "MoCl₅ → MoCl₄* + Cl*", "no_result": "DFT followed it, but its top, its product or its rate was unsound, so its values are left out. As calculated it wasn't clearly faster than those that are given, though it might be."}]}}, "inhibitor_on_the_clean_surfaces": {"nitrided Si": {"cell": "1.18 nm², 88 atoms before the gas, 2×2 k-points and 510 eV", "whole_molecule": {"held_by": "no bond or hydrogen bond, going by distances", "shortest_distances_Å": {"its S to the face's H": 2.74}, "binding_energy_eV": {"r²SCAN+rVV10": -0.54, "rev-vdW-DF2": -0.53, "optB88-vdW": -0.66, "HSE06-D3(BJ)": -0.61, "ωB97M-V": -0.58, "spread": "0.13 eV (24%)"}, "vibrations": "calculated", "desorption": {"log10_rate_constant_per_second": {"r²SCAN+rVV10": [12.4, "at once", "at once"], "rev-vdW-DF2": [12.5, "at once", "at once"], "optB88-vdW": [11.2, 12.4, 13.1], "HSE06-D3(BJ)": [11.7, 12.7, "at once"], "ωB97M-V": [12.0, 13.0, "at once"], "spread": [1.3, null, null]}}}, "fastest_reaction_by_r²SCAN+rVV10_at_400_C": {"equation": "NH₂* + BuSH → SBu* + NH₃", "sort": "condensation of its S–H with the face's N–H group", "lengths_at_its_top_Å": {"S–H, parting": 2.26, "H–N, forming": 1.03, "Si–S, forming": 2.83}, "the_same_with_the_product_settled_to_a_lower_form_which_the_rates_do_not_use_eV": {"r²SCAN+rVV10": -0.64, "rev-vdW-DF2": -0.65, "optB88-vdW": -0.74, "HSE06-D3(BJ)": -0.78, "ωB97M-V": -0.69, "spread": "0.14 eV (22%)"}, "desorption_barrier_of_the_by_product_eV": {"r²SCAN+rVV10": 0.32, "rev-vdW-DF2": 0.3, "optB88-vdW": 0.33, "HSE06-D3(BJ)": 0.33, "ωB97M-V": 0.36, "spread": "0.06 eV (19%)"}, "vibrations": "calculated", "log10_prefactor_per_second_at_400_C": 10.1}, "other_reactions": [{"equation": "BuSH → SBu* + H*, by S–H scission, opening one of the face's Si–Si bonds"}]}, "SiO₂": {"cell": "1.45 nm², 101 atoms before the gas, 1×1 k-points and 540 eV", "whole_molecule": {"held_by": "2 hydrogen bonds between its S and the face's H", "shortest_distances_Å": {"its S to the face's H": 2.17}, "bader_charge_of_the_bound_molecule_e": 0.09, "binding_energy_eV": {"r²SCAN+rVV10": -0.94, "rev-vdW-DF2": -0.9, "optB88-vdW": -1.14, "HSE06-D3(BJ)": -1.03, "ωB97M-V": -0.94, "spread": "0.24 eV (26%)"}, "vibrations": "calculated", "desorption": {"log10_prefactor_per_second_at_400_C": 17.2, "log10_rate_constant_per_second": {"r²SCAN+rVV10": [9.5, 11.2, 12.3], "rev-vdW-DF2": [9.9, 11.6, 12.6], "optB88-vdW": [7.5, 9.7, 11.1], "HSE06-D3(BJ)": [8.6, 10.6, 11.8], "ωB97M-V": [9.5, 11.3, 12.3], "spread": [2.4, 1.9, 1.5]}}}, "fastest_reaction_by_r²SCAN+rVV10_at_400_C": {"equation": "OH* + BuSH → SBu* + H₂O", "sort": "condensation of its S–H with the face's O–H group", "lengths_at_its_top_Å": {"S–H, parting": 1.68, "Si–O, parting": 1.74, "H–O, forming": 1.16, "Si–S, forming": 2.47}, "desorption_barrier_of_the_by_product_eV": {"r²SCAN+rVV10": 0.2, "rev-vdW-DF2": 0.06, "optB88-vdW": 0.13, "HSE06-D3(BJ)": 0.06, "ωB97M-V": 0.17, "spread": "0.14 eV (70%)"}, "vibrations": "calculated", "log10_prefactor_per_second_at_400_C": 11.9}, "other_reactions": [{"equation": "BuSH → SBu* + H*, by S–H scission, opening one of the face's Si–O bonds", "notes_on_the_results": {"doubts": ["At 400 °C its product mostly falls back.", "A path with a saddle 0.12 eV lower was passed over, for its poorer product or its other stages."]}}]}}, "inhibitor_layers": {"nitrided Si": {"form": "a layer of C₄H₉S from BuSH, held by S–Si bonds, in place of some of the face's NH₂ (BuSH + NH₂* → C₄H₉S* + NH₃)", "molecules_in_the_cell": 4, "molecules_per_nm2": 3.4, "height_Å": 4.2, "bonds_to_the_face": {"S–Si": {"for_each_molecule": 1.0, "mean_Å": 2.14}}, "share_of_the_face_hidden_from_above": 0.92, "widest_opening_from_above_Å": 0.7, "widest_opening_with_one_missing_Å": 3.3, "energy_of_adding_the_first_eV": {"r²SCAN+rVV10": -0.64, "rev-vdW-DF2": -0.66, "optB88-vdW": -0.74, "HSE06-D3(BJ)": -0.77, "ωB97M-V": -0.68, "spread": "0.13 eV (20%)"}, "loss_by_heat": {"equation": "C₄H₉S* → C₄H₈ + SH*", "reaction_energy_with_the_by_product_in_the_gas_eV": {"r²SCAN+rVV10": 1.31, "rev-vdW-DF2": 1.19, "optB88-vdW": 1.34, "HSE06-D3(BJ)": 1.38, "spread": "0.19 eV (15%)"}, "vibrations": "calculated", "log10_rate_per_molecule_per_second": {"r²SCAN+rVV10": [-8.9, -3.6, -0.2], "rev-vdW-DF2": [-6.7, -1.9, 1.2], "optB88-vdW": [-6.7, -1.9, 1.2], "HSE06-D3(BJ)": [-10.3, -4.7, -1.1], "spread": [3.6, 2.8, 2.3]}}, "notes_on_the_results": {"doubts": ["By r²SCAN+rVV10 this form wouldn't be taken up in 100 s at 100 Pa and then stay for a second, between 100 and 300 °C, so the layer may not form."]}}, "SiO₂": {"form": "a layer of C₄H₉S from BuSH, held by S–Si bonds, in place of some of the face's OH (BuSH + OH* → C₄H₉S* + H₂O)", "molecules_in_the_cell": 5, "molecules_per_nm2": 3.4, "height_Å": 3.5, "bonds_to_the_face": {"S–Si": {"for_each_molecule": 1.0, "mean_Å": 2.11}}, "share_of_the_face_hidden_from_above": 0.94, "widest_opening_from_above_Å": 1.6, "widest_opening_with_one_missing_Å": 2.4, "face's_protons_left_in_the_cell": {"O–H": 1}, "energy_of_adding_the_first_eV": {"r²SCAN+rVV10": 0.24, "rev-vdW-DF2": 0.19, "optB88-vdW": 0.06, "HSE06-D3(BJ)": 0.06, "ωB97M-V": 0.2, "spread": "0.18 eV (75%)"}, "notes_on_the_results": {"doubts": ["By r²SCAN+rVV10 this form wouldn't be taken up in 100 s at 100 Pa and then stay for a second, between 100 and 300 °C, so the layer may not form.", "At 200 °C, with the inhibitor at 100 Pa and what it gives off at 0.1 Pa, this layer's free energy is about 1.7 eV a cell above that of the clean face, by r²SCAN+rVV10 and a lone molecule's thermal terms. So it would fill only with more of the inhibitor, or less of that gas."]}}}, "precursor_on_a_full_layer": {"nitrided Si": {"note": "These take the layer as given, though r²SCAN+rVV10 doesn't show it to stay at 250 or 400 °C.", "cell": "1.18 nm², with 132 atoms in the slab and its layer, 2×2 k-points and a cutoff of 510 eV", "not_searched": ["The layer leaves no site for exchange of its Cl with the face's N–H.", "The clean face's reaction MoCl₅ → MoCl₅*, with new covalent bonds wasn't searched here."], "whole_molecule": {"held_by": "no bond or hydrogen bond, going by distances", "shortest_distances_Å": {"its Cl to an inhibitor's S": 3.5}, "height_of_its_Mo_above_the_undisturbed_layer's_highest_heavy_atom_Å": 1.6, "binding_energy_eV": {"r²SCAN+rVV10": -0.66, "rev-vdW-DF2": -0.63, "optB88-vdW": -0.87, "HSE06-D3(BJ)": -0.63, "spread": "0.24 eV (36%)"}, "vibrations": "estimated", "desorption": {"log10_prefactor_per_second_at_400_C": 16.5, "log10_rate_constant_per_second": {"r²SCAN+rVV10": [11.5, 12.7, "at once"], "rev-vdW-DF2": [11.9, 13.0, "at once"], "optB88-vdW": [9.6, 11.2, 12.1], "HSE06-D3(BJ)": [11.8, 12.9, "at once"], "spread": [2.3, 1.8, null]}}}, "other_reactions": [{"equation": "[C₄H₉S]* + MoCl₅ → Cl* + [C₄H₉S]MoCl₄, where the inhibitor's group is in square brackets", "r²SCAN+rVV10": {"reaction_energy_with_the_by_product_in_the_gas_eV": -0.37}}]}, "SiO₂": "It wasn't calculated, since this layer isn't shown to stay at any of these temperatures, by any of the methods."}, "precursor_on_a_layer_with_one_molecule_missing": {"nitrided Si": {"note": "These take the layer as given, though r²SCAN+rVV10 doesn't show it to stay at 250 or 400 °C.", "cell": "1.18 nm², with 121 atoms in the slab and its layer, 2×2 k-points and a cutoff of 510 eV", "not_searched": ["The clean face's reaction MoCl₅ → MoCl₅*, with new covalent bonds wasn't searched here."], "whole_molecule": {"held_by": "bonding of its Mo to an inhibitor's S", "shortest_distances_Å": {"its Mo to an inhibitor's S": 2.64}, "height_of_its_Mo_above_the_undisturbed_layer's_highest_heavy_atom_Å": -1.0, "binding_energy_eV": {"r²SCAN+rVV10": -1.16, "rev-vdW-DF2": -1.12, "optB88-vdW": -1.39, "HSE06-D3(BJ)": -1.26, "spread": "0.27 eV (23%)"}, "vibrations": "estimated", "desorption": {"log10_prefactor_per_second_at_400_C": 17.7, "log10_rate_constant_per_second": {"r²SCAN+rVV10": [7.6, 9.9, 11.3], "rev-vdW-DF2": [8.0, 10.2, 11.5], "optB88-vdW": [5.4, 8.1, 9.9], "HSE06-D3(BJ)": [6.7, 9.1, 10.7], "spread": [2.6, 2.1, 1.6]}}}, "fastest_reaction_by_r²SCAN+rVV10_at_400_C": {"equation": "Si–H* + MoCl₅ → Si–Cl* + MoHCl₄", "sort": "a swap of its Cl for the hydrogen of the face's Si–H", "lengths_at_its_top_Å": {"Si–H, parting": 1.63, "Si–Cl, forming": 2.44, "Mo–H, forming": 1.91}, "reaction_energy_with_the_by_product_in_the_gas_eV": {"r²SCAN+rVV10": -0.14, "rev-vdW-DF2": -0.14, "optB88-vdW": -0.13, "HSE06-D3(BJ)": -0.35, "spread": "0.22 eV (157%)"}, "desorption_barrier_of_the_by_product_eV": {"r²SCAN+rVV10": 0.74, "rev-vdW-DF2": 0.66, "optB88-vdW": 0.92, "HSE06-D3(BJ)": 0.87, "spread": "0.26 eV (35%)"}, "vibrations": "calculated and estimated", "log10_prefactor_per_second_at_400_C": 13.4}, "other_reactions": [{"equation": "[C₄H₉S]* + MoCl₅ → Cl* + [C₄H₉S]MoCl₄, where the inhibitor's group is in square brackets", "doubts": ["Some of these results are doubtful; see the notes after them."], "r²SCAN+rVV10": {"reaction_energy_with_the_by_product_in_the_gas_eV": -0.35}, "notes_on_the_results": {"doubts": ["Its saddle is so flat that the precursor's and the reacting atoms' vibrations show no unstable mode, so it may be only a shoulder."]}}]}, "SiO₂": "It wasn't calculated, since this layer isn't shown to stay at any of these temperatures, by any of the methods."}, "comparison": {"about": "These are calculated steps on ideal slabs, and no forecast of whether or where a film grows, even where the methods agree. A rule that we built on such steps called 22 of 50 published cases of selective deposition rightly (44%), where always saying “no selectivity” gets 25. What follows comes from the same states as the rates above. The precursor's uptake is how often an empty site gains it for at least a second. Where the bound molecule stays that long, every collision is assumed to count, less any that a calculated saddle before that state turns back. Otherwise it's the collisions times the chance of its likeliest reaction that leaves its central atom there. It has a range where a product can fall back or carry that atom off, or where the whole molecule, if it ignored its neighbours, would fill most sites but leaves within a second, as the further step that uses that state up takes a second or no time. Where r²SCAN+rVV10 has a by-product leave within that second, its calculated exit is the further step, and gives no range. By our own criterion the inhibitor stays where a lone molecule takes the layer's form within 100 s at 100 Pa, and then can't return to the gas within a second. A form that loses an H to a metal, or an acidic one to a bare metallic nitride's N or a metal's adsorbed O (whose hop to the metal is assumed), stays instead unless it's over 0.2 eV uphill in free energy, with that H adsorbed or gone as H₂ at 0.1 Pa, and always where we lack the H's energy. The layer is then taken to be complete, unless heat removes one of its molecules, or takes one over the top of a scission on a metal (other than a β hydrogen's), within a second, which may only thin it, and the precursor then has no rate. Nor has it where a form that wouldn't last crosses such a top, or loses one of two fragments other than H, sooner than it returns to the gas. Otherwise, where no form stays the surface is taken to be clean, though a few molecules may still break there, and where only another form does, whose layer wasn't calculated, the precursor has no rate. A layer is full by our own cut-off on what a further molecule gains, and a missing molecule's site is as it was before the inhibitor came. Further bonds, cross-links and reactions of a molecule's leftover ligands are left out, and only a few sorts of loss were searched. A form that has given off a by-product is assumed not to return, though on a hydroxylated oxide it might, by taking a neighbouring OH's proton.", "the_inhibitor's_fate": {"nitrided Si": {"r²SCAN+rVV10": ["reacts too slowly to stay", "reacts too slowly to stay", "stays"], "rev-vdW-DF2": ["stays", "stays", "thins or decomposes"], "optB88-vdW": ["stays", "stays", "thins or decomposes"], "HSE06-D3(BJ)": ["stays", "stays", "stays"], "ωB97M-V": ["reacts too slowly to stay", "reacts too slowly to stay", "reacts too slowly to stay"]}, "SiO₂": {"r²SCAN+rVV10": ["reacts too slowly to stay", "reacts too slowly to stay", "reacts too slowly to stay"], "rev-vdW-DF2": ["reacts too slowly to stay", "reacts too slowly to stay", "reacts too slowly to stay"], "optB88-vdW": ["reacts too slowly to stay", "reacts too slowly to stay", "reacts too slowly to stay"], "HSE06-D3(BJ)": ["reacts too slowly to stay", "reacts too slowly to stay", "reacts too slowly to stay"], "ωB97M-V": ["reacts too slowly to stay", "reacts too slowly to stay", "reacts too slowly to stay"]}}, "log10_of_the_precursor's_uptake_on_nitrided Si_over_that_on_SiO₂": {"without the inhibitor": {"r²SCAN+rVV10": [1.0, 1.8, 2.2], "rev-vdW-DF2": [2.0, 2.5, 2.8], "optB88-vdW": [0.0, 0.4, 1.0], "HSE06-D3(BJ)": [0.3, 1.1, 1.6], "spread": [2.0, 2.1, 1.8]}}, "at_400_C": {"the inhibitor": "By r²SCAN+rVV10, on nitrided Si the inhibitor reacts too slowly to stay, and on SiO₂ it reacts too slowly to stay. On nitrided Si the inhibitor would react in about 10^2.0 s, so a longer dose or a slightly lower barrier would leave some of it. By rev-vdW-DF2, optB88-vdW and HSE06-D3(BJ), on nitrided Si it stays.", "without the inhibitor": "By r²SCAN+rVV10, on nitrided Si the precursor is taken up by reacting (N–H* + MoCl₅ → N–MoCl₄* + HCl), at about 10^4 s⁻¹. On nitrided Si part of that reaction's way has no calculated top, so the rate may be too high. On nitrided Si the precursor also reacts and leaves again (Si–H* + MoCl₅ → Si–Cl* + MoHCl₄), at about 10^2 s⁻¹, which doesn't deposit its central atom but changes the face. On SiO₂ the precursor is taken up by reacting (O–H* + MoCl₅ → O–MoCl₄* + HCl), at about 10^2 s⁻¹. On SiO₂ that reaction may have an easier way than the one that is given, so the rate may be too low. Its calculated uptake is at least tenfold faster on nitrided Si by r²SCAN+rVV10, rev-vdW-DF2 and HSE06-D3(BJ), but within tenfold on the two by optB88-vdW. It's over 1 s⁻¹ on both by all 4 methods."}}}